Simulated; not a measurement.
{"formula": "Rb4Pu3ZrS8", "space_group": "R-3m", "property": "band gap", "method": {"name": "HSE06, without phonons or spin–orbit coupling", "program": "dft"}, "notes": ["HSE06 exaggerates a metal's splitting of the spins, and can make a half-metal of one that really has no such gap, or no moments.", "The calculation keeps the crystal's symmetry, so it could miss a gap that needs orbitals or charges to order, or atoms to pair.", "The remaining notes are on the crystal's structure and ground state.", "A partly filled 5f shell has several states in r²SCAN, and a calculation can end in one that is up to 0.1 eV per atom above the lowest, with another gap and another ranking of the magnetic orders. In our tests, r²SCAN's volumes for metals with moments on plutonium ran from 6% too small to 10% too large.", "The ground state's moments on plutonium are the spins alone, without the orbital moments that spin–orbit coupling brings. The real moments on plutonium, and their order, may be quite different, and in many such metals they vanish.", "DFT can miss strong correlation in the 5f bands of plutonium, so the real states at the Fermi level may be quite different.", "r²SCAN+rVV10 can give a metal moments that are too large, or that the real one lacks, and can choose the wrong order."], "caution": "Some of these results are doubtful; see the notes after them.", "structure": {"cell": {"a": 8.149, "c": 22.733}, "sites": [["Rb", "3a", 0, 0, 0], ["Rb", "9e", 0.5, 0, 0], ["Pu", "9d", 0.5, 0, 0.5], ["Zr", "3b", 0, 0, 0.5], ["S", "6c", 0, 0, 0.2335], ["S", "18h", 0.1561, 0.8439, 0.5637]], "relaxed_in": "r²SCAN+rVV10", "starting_structure": "a calculated one from the Alexandria database"}, "values": {"band_gap_eV": 0.0, "gap_of_one_spin_eV": 3.52}, "ground_state": {"method": "r²SCAN+rVV10", "program": "dft", "energy_above_hull_meV_per_atom": 17, "band_gap_eV": 0.0, "band_gap_with_spin_orbit_eV": 0.0, "magnetic_order": "ferromagnetic", "kind_of_order_is_decided_in_this_method": false}, "notes_on_the_results": {"notes": ["It is a half-metal in HSE06: the minority spin has a gap of 3.52 eV, with the Fermi level about 3.3 eV above the gap's lower edge.", "In r²SCAN+rVV10 it is a half-metal too.", "The remaining notes are on the crystal's structure and ground state.", "The magnetic order is undecided, since the lowest states are too close to rank with confidence.", "Spin–orbit coupling takes the ground state's density of states at the Fermi level from 0.54 to 0.77 per eV per atom. So large a change may come from a sharp peak, and is then unreliable."], "on_the_method": {"known_error": "In our tests HSE06 and r²SCAN disagreed on which magnets are half-metals, as on Co₂MnSi and Co₂FeSi, and we have no test of one spin's gap against measurement."}}, "run_times": {"this_property": ["HSE06 single point with band energies (16 atoms, 50 k-points, bands at 8 k-points, spin-polarised): 20 min on 16 vCPUs (Intel Xeon).", "HSE06 single point with band energies (16 atoms, 50 k-points, bands at 8 k-points, spin-polarised): 7.9 min on 32 vCPUs (Intel Xeon).", "PBEsol+U single point, 4 runs (16 atoms, 9 k-points, spin-polarised): 16 to 82 s each on 4 vCPUs (Intel Xeon), summing to 2.9 min.", "PBEsol+U search for the lowest filling of the orbitals (16 atoms, 9 k-points, spin-polarised, light settings): 1.7 min on 4 vCPUs (Intel Xeon).", "Together these used 9.9 vCPU-hours."]}}